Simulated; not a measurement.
{"formula": "Hf2RhPd", "space_group": "C2/m", "property": "Bader charges", "method": {"name": "r²SCAN, with Bader's analysis of the density", "program": "our DFT code", "known_error": "In our tests on over 100 crystals, our DFT code's and VASP's mean charges of an element differed by 0.01 e in the median, and by about 0.3 e at most, in perchlorates, where our DFT code's match a calculation with all the electrons."}, "notes": ["A Bader charge is not an oxidation state: in a salt it's usually smaller, and in an alloy it also counts how the atoms share the space.", "Our own script averages the atoms' charges, and gives any maximum of the density on a bond between two like atoms of a non-metal or metalloid to those atoms.", "Electrons between the atoms, as in an electride, count as an atom's unless the density has a maximum there.", "The values leave out spin–orbit coupling."], "values": {"mean_charges_e": {"Hf": 1.64, "Rh": -1.75, "Pd": -1.52}, "mean_basin_volumes_Å3": {"Hf": 14.0, "Rh": 22.0, "Pd": 22.3}}, "structure": {"cell": {"a": 13.377, "b": 3.252, "c": 8.776, "beta": 130.76}, "sites": [["Hf", "4i", 0.1379, 0, 0.2564], ["Hf", "4i", 0.1457, 0, 0.7763], ["Rh", "4i", 0.4081, 0, 0.0339], ["Pd", "4i", 0.4098, 0, 0.5347]], "relaxed_in": "r²SCAN", "starting_structure": "a calculated one from the Open Quantum Materials Database"}, "ground_state": {"method": "r²SCAN", "program": "our DFT code", "energy_above_hull_meV_per_atom": 1, "magnetic_order": "none"}, "run_times": {"this_property": ["Our DFT code, r²SCAN single point with Bader charges (8 atoms, 648 k-points): 19 s on 16 vCPUs (AMD EPYC)."]}}